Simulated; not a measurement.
{"subject": "A step of wet etching: the Si–N bond of Si(SiH₃)₂(NH₂)–NHSiH₃, attacked in water by HF₂⁻, with 3 further water molecules", "context": "The cluster is a free molecule that stands for one site of silicon-rich nitride, with no lattice to hold it. The etchant is met in buffered and dilute HF. Clusters and etchants are crossed systematically, so this needn't be a workable etch, and one step's rate isn't a film's etch rate.", "cluster_smiles": "N[Si:1]([SiH3])([SiH3])[NH:2][SiH3]", "etchant_smiles": "[F-:3].F", "numbered_atoms": "1 is the centre, 2 leaves it, and 3 or an atom like it attacks. Protons on N, O, S and halogens are free to move, so the names are of the starting forms.", "total_charge": -1, "method": {"search": "A learned potential (OrbMol-v2), with a correction for the solvent that we fitted to DFT, searched at random for the complexes, intermediates and saddles, with protons passing directly or by way of the other molecules. It kept only paths on which the named etchant breaks the named bond, though a water may bind the centre too, and which leave the cluster's other bonds whole. So an attack by another of the molecules, on another bond or on a capping group may be faster. Most of that search ran on a quicker network that we taught to copy the potential, which then refined the lowest. All structures are closed shells, so no path by way of radicals, or of the solid's own electrons and holes, was searched.", "structures_and_vibrations": "B3LYP-D4 in PySCF, in a C-PCM continuum of water with SMD's radii (but at least 2 Å for metals), then converged the lowest candidates, followed each saddle downhill to both its ends by relaxations in short steps, and gave the vibrations, by differences of its forces. Its basis is def2-SVP on H to F, and def2-TZVP on heavier atoms without the main groups' f functions, with diffuse functions on N, chalcogens and halogens. Every structure, vibration and energy here is from DFT or beyond. ", "energies": "Final energies are single points by PySCF, in the def2-TZVPD basis with density fitting, in SMD's continuum of water at 25 °C, with SMD18's radii for Br and I and at least 2 Å for each metal. Elements past Kr have def2's scalar-relativistic core potentials, and there is no other relativity, no spin–orbit coupling and no counterpoise correction. The second continuum is C-PCM, with 1.2 times the van der Waals radii (1.32 Å for H, and at least 2.4 Å for metals) and no surface tensions. The values in a vacuum are on the same structures. There most ions with two or more negative charges don't bind their last electrons, which only the basis holds in. CCSD(T) is a composite estimate of its basis limit in a vacuum, with ωB97M-V's solvation energy added: Hartree–Fock in quadruple zeta, MP2's correlation extrapolated from triple and quadruple zeta (both by PySCF), and Psi4's DLPNO-CCSD(T) less its local MP2 in triple zeta, with its normal cut-offs, but for a tight one on pairs and looser ones on triples. The bases are jun-cc-pV(n+d)Z for H, B to F and Al to Cl, cc-pwCVnZ for the d block, and aug-cc-pwCVnZ less its highest diffuse shell for the heavier p block, with core potentials from Cu on. The d block's outer cores and the heavier p block's d shells are correlated, and other cores are frozen. On 14 small reactions of ours, the local approximation was 0.014 eV (0.6% of their mean size) from canonical CCSD(T) on average, and at most 0.04 eV (3%), and bound every complex a little too weakly.", "charges_and_bond_orders": "Charges, Wiberg's bond orders (both in intrinsic atomic orbitals) and frontier levels are ωB97M-V's in SMD. Atoms are numbered by their lines in that point's own structure, and angles are in degrees.", "free_energies": "A free energy adds to each method's energy the zero-point and thermal terms of a rigid rotor and harmonic oscillator, with Grimme's free-rotor entropy for soft modes, at 1 mol/L. Each state is the lowest arrangement that was found for it, with no symmetry number or entropy of conformers, so values are for one bond. Changes of conformer and of hydrogen bonds, the moves of protons away from an intermediate's centre or within the reactants' and products' complexes, and a metal's uptake of water are all taken to be fast.", "barriers_and_rates": "The barrier is the largest rise in free energy along the path, from the separate reactants, their complex, or any intermediate that is reached before that rise's top. B3LYP-D4, with estimated thermal terms, judges which minima off the path are so reached. But where such a minimum seemed deep enough to raise the barrier, and its way in lay within about 30 kJ/mol of that top, ωB97M-V at 25 °C settles it for all methods. Every method's barrier is along the path that is lowest by ωB97M-V, which needn't be its own lowest. Rates are Eyring's, with no tunnelling or recrossing. The continuum is that of pure water at 25 °C at every temperature, which is a rough stand-in for a hot or concentrated bath, and its own entropy is counted in the energy. Bringing molecules together costs a gas's entropy here, so a barrier from the separate reactants probably grows too fast with temperature, by roughly 15 kJ/mol in 100 K, and these rates give no reliable activation energy."}, "known_errors": "These calculations missed their check against measurements, in every method. On 31 measured rates of molecules in water, ωB97M-V's barriers are 13 kJ/mol (17%) off on average, which is over a hundredfold in rate. It orders 49 of 53 clearly different pairs of molecules' rates rightly, but its differences are about as far off as the measured ones are large. Against 19 etch rates of Si, Ge and their compounds, each taken as one site's barrier, it's 27 kJ/mol (30%) off, and orders only 16 of 21 clear pairs rightly, so it doesn't predict selectivities. Its 22 activation energies are 30 kJ/mol (51%) too low on average. No molecule tested an oxidation, fluoride's attack on Si, or any bond of Si or Ge but Si–O, and nothing tested HfO₂, ZrO₂, a low-k film or any III–V compound but AlN. For Si–N bonds, ωB97M-V's barriers are 38 kJ/mol (40%) too low on average against six etch rates of silicon nitride, and they wrongly make it faster than silica in dilute HF. In our own tests, three new searches in place of the one, with an earlier and less thorough way of following them up, moved 102 barriers by 4 kJ/mol (6%) on average, 13 of them by over 10, and by at most 26. Converging and vibrating the structures again in a triple-zeta basis on every atom moved 21 smaller cases' barriers by 1.2 kJ/mol (1.4%) on average, and by at most 4. The forces leave out the grid's response. Adding it, on a finer grid, moved 34 structures' free energies by 0.3 kJ/mol on average (0.4% of a typical barrier), and by at most 3.", "separate_reactants": {"about": "The zero of every level is the cluster alone at 1 mol/L, and the etchant together with its waters at 1 mol/L, each in the continuum. The etchant's waters are arranged as in a further search, for forms with fewer hydrogen bonds, whose softer vibrations lower the free energy. ", "cluster": {"centre": "Si2", "centre's_charge": 0.91, "centre's_neighbours": [{"atoms": "Si2–N5", "group": "NH(Si), which leaves", "length_ang": 1.744, "bond_order": 0.79, "charge": -1.18, "hydrogen_bonds_accepted": 0}, {"atoms": "Si2–N1", "group": "NH₂", "length_ang": 1.729, "bond_order": 0.86, "charge": -1.03, "hydrogen_bonds_accepted": 0, "angle_from_the_leaving_atom": 118}, {"atoms": "Si2–Si3", "group": "SiH₃", "length_ang": 2.348, "bond_order": 0.95, "charge": 0.35, "angle_from_the_leaving_atom": 107}, {"atoms": "Si2–Si4", "group": "SiH₃", "length_ang": 2.35, "bond_order": 0.95, "charge": 0.34, "angle_from_the_leaving_atom": 109}], "highest_filled_eV": -9.337, "lowest_empty_eV": 0.945}, "etchant_with_its_waters": {"molecules": "HF₂⁻ + 3 H₂O", "highest_filled_eV": -11.33, "imaginary_modes_counted_as_real_per_cm": ["52i"]}}, "mechanism": "associative: the centre takes a new group, and the bond breaks afterwards", "lowest_path_found": [{"point": "the reactants' complex", "molecules": "Si₄H₁₃N₂⁺ + 2 F⁻ + 3 H₂O", "free_energy_at_25_C_kJ_per_mol": {"ωB97M-V": 37.7, "PBE0-D3(BJ)": 30.1, "r²SCAN-D4": 26.3, "LC-ωPBE-D3(BJ)": 34.0, "ωB97M-V in C-PCM": 48.1}, "energy_without_thermal_terms_by_ωB97M-V_kJ_per_mol": -46.0, "centre": "Si2", "centre's_charge": 0.87, "centre's_neighbours": [{"atoms": "Si2–N5", "group": "NH(Si), which leaves", "length_ang": 1.712, "bond_order": 0.89, "charge": -1.16, "hydrogen_bonds_accepted": 0}, {"atoms": "Si2–N1", "group": "NH₃", "length_ang": 1.835, "bond_order": 0.63, "charge": -0.82, "hydrogen_bonds_accepted": 0, "angle_from_the_leaving_atom": 107}, {"atoms": "Si2–Si3", "group": "SiH₃", "length_ang": 2.349, "bond_order": 0.96, "charge": 0.38, "angle_from_the_leaving_atom": 112}, {"atoms": "Si2–Si4", "group": "SiH₃", "length_ang": 2.35, "bond_order": 0.97, "charge": 0.38, "angle_from_the_leaving_atom": 113}]}, {"point": "saddle 1", "what": "Between the two ends of its descents, Si2–F8 forms.", "unstable_mode_per_cm": "84i", "that_mode_mostly_changes": ["Si2–F8"], "free_energy_at_25_C_kJ_per_mol": {"ωB97M-V": 37.7, "PBE0-D3(BJ)": 43.8, "r²SCAN-D4": 31.0, "LC-ωPBE-D3(BJ)": 42.0, "ωB97M-V in C-PCM": 49.2}, "energy_without_thermal_terms_by_ωB97M-V_kJ_per_mol": -44.5, "note": "By ωB97M-V, with the thermal terms, it lies under a neighbouring minimum, and so is no barrier from that side.", "centre": "Si2", "centre's_charge": 0.95, "centre's_neighbours": [{"atoms": "Si2–N5", "group": "NH(Si), which leaves", "length_ang": 1.718, "bond_order": 0.88, "charge": -1.14, "hydrogen_bonds_accepted": 0}, {"atoms": "Si2–N1", "group": "NH₃", "length_ang": 1.86, "bond_order": 0.6, "charge": -0.78, "hydrogen_bonds_accepted": 0, "angle_from_the_leaving_atom": 116}, {"atoms": "Si2–Si3", "group": "SiH₃", "length_ang": 2.377, "bond_order": 0.91, "charge": 0.29, "angle_from_the_leaving_atom": 102}, {"atoms": "Si2–Si4", "group": "SiH₃", "length_ang": 2.339, "bond_order": 0.94, "charge": 0.37, "angle_from_the_leaving_atom": 121}, {"atoms": "Si2–F8", "group": "F", "length_ang": 2.262, "bond_order": 0.14, "charge": -0.66, "hydrogen_bonds_accepted": 2, "angle_from_the_leaving_atom": 79}]}, {"point": "intermediate 1", "what": "an adduct", "molecules": "Si₄H₁₃N₂F + F⁻ + 3 H₂O", "free_energy_at_25_C_kJ_per_mol": {"ωB97M-V": -14.8, "PBE0-D3(BJ)": -9.0, "r²SCAN-D4": -20.7, "LC-ωPBE-D3(BJ)": -8.9, "ωB97M-V in C-PCM": -6.5}, "energy_without_thermal_terms_by_ωB97M-V_kJ_per_mol": -100.7, "centre": "Si2", "centre's_charge": 1.01, "centre's_neighbours": [{"atoms": "Si2–N5", "group": "NH(Si), which leaves", "length_ang": 1.75, "bond_order": 0.77, "charge": -1.15, "hydrogen_bonds_accepted": 1}, {"atoms": "Si2–N1", "group": "NH₃", "length_ang": 2.073, "bond_order": 0.41, "charge": -0.78, "hydrogen_bonds_accepted": 0, "angle_from_the_leaving_atom": 88}, {"atoms": "Si2–Si3", "group": "SiH₃", "length_ang": 2.36, "bond_order": 0.92, "charge": 0.32, "angle_from_the_leaving_atom": 120}, {"atoms": "Si2–Si4", "group": "SiH₃", "length_ang": 2.359, "bond_order": 0.92, "charge": 0.32, "angle_from_the_leaving_atom": 122}, {"atoms": "Si2–F7", "group": "F", "length_ang": 1.762, "bond_order": 0.42, "charge": -0.65, "hydrogen_bonds_accepted": 0, "angle_from_the_leaving_atom": 91}]}, {"point": "saddle 2", "what": "Between the two ends of its descents, Si2–F8 forms.", "unstable_mode_per_cm": "115i", "that_mode_mostly_changes": ["Si2–F8"], "free_energy_at_25_C_kJ_per_mol": {"ωB97M-V": 33.8, "PBE0-D3(BJ)": 49.2, "r²SCAN-D4": 33.8, "LC-ωPBE-D3(BJ)": 45.9, "ωB97M-V in C-PCM": 39.4}, "energy_without_thermal_terms_by_ωB97M-V_kJ_per_mol": -52.2, "centre": "Si2", "centre's_charge": 1.07, "centre's_neighbours": [{"atoms": "Si2–N5", "group": "NH(Si), which leaves", "length_ang": 1.817, "bond_order": 0.65, "charge": -1.16, "hydrogen_bonds_accepted": 1}, {"atoms": "Si2–N1", "group": "NH₃", "length_ang": 2.036, "bond_order": 0.42, "charge": -0.76, "hydrogen_bonds_accepted": 0, "angle_from_the_leaving_atom": 90}, {"atoms": "Si2–Si3", "group": "SiH₃", "length_ang": 2.352, "bond_order": 0.88, "charge": 0.31, "angle_from_the_leaving_atom": 104}, {"atoms": "Si2–Si4", "group": "SiH₃", "length_ang": 2.353, "bond_order": 0.88, "charge": 0.31, "angle_from_the_leaving_atom": 105}, {"atoms": "Si2–F7", "group": "F", "length_ang": 1.82, "bond_order": 0.38, "charge": -0.62, "hydrogen_bonds_accepted": 1, "angle_from_the_leaving_atom": 92}, {"atoms": "Si2–F8", "group": "F", "length_ang": 2.195, "bond_order": 0.2, "charge": -0.7, "hydrogen_bonds_accepted": 1, "angle_from_the_leaving_atom": 170}], "other_imaginary_modes_counted_as_real_per_cm": ["12i"]}, {"point": "intermediate 2", "what": "an adduct", "molecules": "Si₄H₁₃N₂F₂⁻ + 3 H₂O", "free_energy_at_25_C_kJ_per_mol": {"ωB97M-V": 3.4, "PBE0-D3(BJ)": 15.3, "r²SCAN-D4": -0.8, "LC-ωPBE-D3(BJ)": 19.2, "ωB97M-V in C-PCM": 7.7}, "energy_without_thermal_terms_by_ωB97M-V_kJ_per_mol": -88.7, "centre": "Si2", "centre's_charge": 1.21, "centre's_neighbours": [{"atoms": "Si2–N5", "group": "NH(Si), which leaves", "length_ang": 1.862, "bond_order": 0.59, "charge": -1.15, "hydrogen_bonds_accepted": 1}, {"atoms": "Si2–N1", "group": "NH₃", "length_ang": 2.028, "bond_order": 0.4, "charge": -0.74, "hydrogen_bonds_accepted": 0, "angle_from_the_leaving_atom": 90}, {"atoms": "Si2–Si3", "group": "SiH₃", "length_ang": 2.425, "bond_order": 0.8, "charge": 0.19, "angle_from_the_leaving_atom": 97}, {"atoms": "Si2–Si4", "group": "SiH₃", "length_ang": 2.426, "bond_order": 0.81, "charge": 0.18, "angle_from_the_leaving_atom": 93}, {"atoms": "Si2–F7", "group": "F", "length_ang": 1.775, "bond_order": 0.4, "charge": -0.61, "hydrogen_bonds_accepted": 1, "angle_from_the_leaving_atom": 88}, {"atoms": "Si2–F8", "group": "F", "length_ang": 1.76, "bond_order": 0.44, "charge": -0.66, "hydrogen_bonds_accepted": 0, "angle_from_the_leaving_atom": 172}]}, {"point": "saddle 3", "what": "Between the two ends of its descents, H24 moves from O9 to N5.", "unstable_mode_per_cm": "1029i", "that_mode_mostly_changes": ["O9–H24", "N5–H24"], "free_energy_at_25_C_kJ_per_mol": {"ωB97M-V": 18.2, "PBE0-D3(BJ)": 20.5, "r²SCAN-D4": 3.2, "LC-ωPBE-D3(BJ)": 26.4, "ωB97M-V in C-PCM": 21.4}, "energy_without_thermal_terms_by_ωB97M-V_kJ_per_mol": -60.3, "note": "By ωB97M-V, with the thermal terms, it lies under a neighbouring minimum, and so is no barrier from that side.", "centre": "Si2", "centre's_charge": 1.22, "centre's_neighbours": [{"atoms": "Si2–N5", "group": "NH₂(Si), which leaves", "length_ang": 1.939, "bond_order": 0.51, "charge": -1.04, "hydrogen_bonds_accepted": 0}, {"atoms": "Si2–N1", "group": "NH₃", "length_ang": 2.008, "bond_order": 0.41, "charge": -0.75, "hydrogen_bonds_accepted": 0, "angle_from_the_leaving_atom": 88}, {"atoms": "Si2–Si3", "group": "SiH₃", "length_ang": 2.423, "bond_order": 0.81, "charge": 0.2, "angle_from_the_leaving_atom": 94}, {"atoms": "Si2–Si4", "group": "SiH₃", "length_ang": 2.428, "bond_order": 0.81, "charge": 0.19, "angle_from_the_leaving_atom": 92}, {"atoms": "Si2–F7", "group": "F", "length_ang": 1.741, "bond_order": 0.43, "charge": -0.64, "hydrogen_bonds_accepted": 0, "angle_from_the_leaving_atom": 88}, {"atoms": "Si2–F8", "group": "F", "length_ang": 1.743, "bond_order": 0.46, "charge": -0.66, "hydrogen_bonds_accepted": 0, "angle_from_the_leaving_atom": 173}], "other_changing_bonds": [{"atoms": "N5–H24", "length_ang": 1.278, "bond_order": 0.45}, {"atoms": "O9–H24", "length_ang": 1.239, "bond_order": 0.41}], "other_imaginary_modes_counted_as_real_per_cm": ["14i"]}, {"point": "intermediate 3", "what": "an adduct", "molecules": "Si₄H₁₄N₂F₂ + OH⁻ + 2 H₂O", "free_energy_at_25_C_kJ_per_mol": {"ωB97M-V": 19.3, "PBE0-D3(BJ)": 23.2, "r²SCAN-D4": 7.3, "LC-ωPBE-D3(BJ)": 26.8, "ωB97M-V in C-PCM": 20.5}, "energy_without_thermal_terms_by_ωB97M-V_kJ_per_mol": -65.7, "centre": "Si2", "centre's_charge": 1.21, "centre's_neighbours": [{"atoms": "Si2–N5", "group": "NH₂(Si), which leaves", "length_ang": 2.035, "bond_order": 0.43, "charge": -0.95, "hydrogen_bonds_accepted": 0}, {"atoms": "Si2–N1", "group": "NH₃", "length_ang": 1.977, "bond_order": 0.44, "charge": -0.76, "hydrogen_bonds_accepted": 0, "angle_from_the_leaving_atom": 87}, {"atoms": "Si2–Si3", "group": "SiH₃", "length_ang": 2.419, "bond_order": 0.82, "charge": 0.21, "angle_from_the_leaving_atom": 93}, {"atoms": "Si2–Si4", "group": "SiH₃", "length_ang": 2.423, "bond_order": 0.82, "charge": 0.19, "angle_from_the_leaving_atom": 90}, {"atoms": "Si2–F7", "group": "F", "length_ang": 1.734, "bond_order": 0.44, "charge": -0.64, "hydrogen_bonds_accepted": 0, "angle_from_the_leaving_atom": 86}, {"atoms": "Si2–F8", "group": "F", "length_ang": 1.725, "bond_order": 0.47, "charge": -0.65, "hydrogen_bonds_accepted": 0, "angle_from_the_leaving_atom": 174}]}, {"point": "saddle 4", "what": "Between the two ends of its descents, H12 moves from N1 to O9.", "unstable_mode_per_cm": "991i", "that_mode_mostly_changes": ["N1–H12", "O9–H12"], "free_energy_at_25_C_kJ_per_mol": {"ωB97M-V": 32.5, "PBE0-D3(BJ)": 37.8, "r²SCAN-D4": 18.5, "LC-ωPBE-D3(BJ)": 43.4, "ωB97M-V in C-PCM": 35.3}, "energy_without_thermal_terms_by_ωB97M-V_kJ_per_mol": -50.4, "centre": "Si2", "centre's_charge": 1.2, "centre's_neighbours": [{"atoms": "Si2–N5", "group": "NH₂(Si), which leaves", "length_ang": 2.069, "bond_order": 0.37, "charge": -0.92, "hydrogen_bonds_accepted": 0}, {"atoms": "Si2–N1", "group": "NH₂", "length_ang": 1.892, "bond_order": 0.57, "charge": -0.89, "hydrogen_bonds_accepted": 1, "angle_from_the_leaving_atom": 88}, {"atoms": "Si2–Si3", "group": "SiH₃", "length_ang": 2.414, "bond_order": 0.82, "charge": 0.22, "angle_from_the_leaving_atom": 173}, {"atoms": "Si2–Si4", "group": "SiH₃", "length_ang": 2.422, "bond_order": 0.82, "charge": 0.18, "angle_from_the_leaving_atom": 91}, {"atoms": "Si2–F7", "group": "F", "length_ang": 1.753, "bond_order": 0.44, "charge": -0.64, "hydrogen_bonds_accepted": 0, "angle_from_the_leaving_atom": 84}, {"atoms": "Si2–F8", "group": "F", "length_ang": 1.756, "bond_order": 0.43, "charge": -0.63, "hydrogen_bonds_accepted": 1, "angle_from_the_leaving_atom": 84}], "other_changing_bonds": [{"atoms": "N1–H12", "length_ang": 1.315, "bond_order": 0.42}, {"atoms": "O9–H12", "length_ang": 1.199, "bond_order": 0.45}]}, {"point": "intermediate 4", "what": "an adduct", "molecules": "Si₄H₁₃N₂F₂⁻ + 3 H₂O", "free_energy_at_25_C_kJ_per_mol": {"ωB97M-V": 30.7, "PBE0-D3(BJ)": 41.2, "r²SCAN-D4": 24.4, "LC-ωPBE-D3(BJ)": 46.8, "ωB97M-V in C-PCM": 34.5}, "energy_without_thermal_terms_by_ωB97M-V_kJ_per_mol": -60.2, "centre": "Si2", "centre's_charge": 1.21, "centre's_neighbours": [{"atoms": "Si2–N5", "group": "NH₂(Si), which leaves", "length_ang": 2.098, "bond_order": 0.35, "charge": -0.91, "hydrogen_bonds_accepted": 0}, {"atoms": "Si2–N1", "group": "NH₂", "length_ang": 1.85, "bond_order": 0.62, "charge": -0.98, "hydrogen_bonds_accepted": 1, "angle_from_the_leaving_atom": 88}, {"atoms": "Si2–Si3", "group": "SiH₃", "length_ang": 2.414, "bond_order": 0.81, "charge": 0.2, "angle_from_the_leaving_atom": 174}, {"atoms": "Si2–Si4", "group": "SiH₃", "length_ang": 2.421, "bond_order": 0.81, "charge": 0.19, "angle_from_the_leaving_atom": 90}, {"atoms": "Si2–F7", "group": "F", "length_ang": 1.765, "bond_order": 0.43, "charge": -0.64, "hydrogen_bonds_accepted": 0, "angle_from_the_leaving_atom": 83}, {"atoms": "Si2–F8", "group": "F", "length_ang": 1.757, "bond_order": 0.43, "charge": -0.63, "hydrogen_bonds_accepted": 1, "angle_from_the_leaving_atom": 83}]}, {"point": "saddle 5", "what": "Between the two ends of its descents, Si2–N5 breaks.", "unstable_mode_per_cm": "84i", "that_mode_mostly_changes": ["Si2–N5"], "free_energy_at_25_C_kJ_per_mol": {"ωB97M-V": 31.9, "PBE0-D3(BJ)": 44.1, "r²SCAN-D4": 26.6, "LC-ωPBE-D3(BJ)": 50.3, "ωB97M-V in C-PCM": 34.3}, "energy_without_thermal_terms_by_ωB97M-V_kJ_per_mol": -54.8, "centre": "Si2", "centre's_charge": 1.2, "centre's_neighbours": [{"atoms": "Si2–N5", "group": "NH₂(Si), which leaves", "length_ang": 2.421, "bond_order": 0.19, "charge": -0.96, "hydrogen_bonds_accepted": 0}, {"atoms": "Si2–N1", "group": "NH₂", "length_ang": 1.817, "bond_order": 0.65, "charge": -0.97, "hydrogen_bonds_accepted": 1, "angle_from_the_leaving_atom": 85}, {"atoms": "Si2–Si3", "group": "SiH₃", "length_ang": 2.394, "bond_order": 0.86, "charge": 0.25, "angle_from_the_leaving_atom": 83}, {"atoms": "Si2–Si4", "group": "SiH₃", "length_ang": 2.412, "bond_order": 0.82, "charge": 0.21, "angle_from_the_leaving_atom": 178}, {"atoms": "Si2–F7", "group": "F", "length_ang": 1.738, "bond_order": 0.46, "charge": -0.65, "hydrogen_bonds_accepted": 0, "angle_from_the_leaving_atom": 85}, {"atoms": "Si2–F8", "group": "F", "length_ang": 1.769, "bond_order": 0.43, "charge": -0.63, "hydrogen_bonds_accepted": 1, "angle_from_the_leaving_atom": 82}]}, {"point": "the products' complex", "molecules": "Si₃H₁₀NOF + SiH₅N + F⁻ + 2 H₂O", "free_energy_at_25_C_kJ_per_mol": {"ωB97M-V": -26.4, "PBE0-D3(BJ)": -20.2, "r²SCAN-D4": -35.8, "LC-ωPBE-D3(BJ)": -19.5, "ωB97M-V in C-PCM": -23.4}, "energy_without_thermal_terms_by_ωB97M-V_kJ_per_mol": -108.0, "centre": "Si2", "centre's_charge": 1.09, "centre's_neighbours": [{"atoms": "Si2–N5", "group": "NH₂(Si), which leaves", "length_ang": 3.866, "bond_order": 0, "charge": -1.0, "hydrogen_bonds_accepted": 1}, {"atoms": "Si2–N1", "group": "NH₃", "length_ang": 2.033, "bond_order": 0.42, "charge": -0.78, "hydrogen_bonds_accepted": 0}, {"atoms": "Si2–Si3", "group": "SiH₃", "length_ang": 2.36, "bond_order": 0.91, "charge": 0.31}, {"atoms": "Si2–Si4", "group": "SiH₃", "length_ang": 2.359, "bond_order": 0.91, "charge": 0.3}, {"atoms": "Si2–F8", "group": "F", "length_ang": 1.761, "bond_order": 0.44, "charge": -0.66, "hydrogen_bonds_accepted": 0}, {"atoms": "Si2–O10", "group": "OH", "length_ang": 1.679, "bond_order": 0.72, "charge": -0.9, "hydrogen_bonds_accepted": 1}], "imaginary_modes_counted_as_real_per_cm": ["20i"]}], "another_path": {"mechanism": "associative: the centre takes a new group, and the bond breaks afterwards", "points": ["the reactants' complex", "saddle 1", "intermediate 1", "saddle 2", "intermediate 2", "saddle 3", "intermediate 3", {"point": "saddle 6", "what": "Between the two ends of its descents, Si2–N5 breaks.", "unstable_mode_per_cm": "81i", "that_mode_mostly_changes": ["Si2–N5"], "free_energy_at_25_C_kJ_per_mol": {"ωB97M-V": 37.8, "PBE0-D3(BJ)": 47.3, "r²SCAN-D4": 26.9, "LC-ωPBE-D3(BJ)": 51.4, "ωB97M-V in C-PCM": 45.6}, "energy_without_thermal_terms_by_ωB97M-V_kJ_per_mol": -48.2, "centre": "Si2", "centre's_charge": 1.14, "centre's_neighbours": [{"atoms": "Si2–N5", "group": "NH₂(Si), which leaves", "length_ang": 2.678, "bond_order": 0.12, "charge": -0.98, "hydrogen_bonds_accepted": 0}, {"atoms": "Si2–N1", "group": "NH₃", "length_ang": 1.985, "bond_order": 0.48, "charge": -0.78, "hydrogen_bonds_accepted": 0, "angle_from_the_leaving_atom": 84}, {"atoms": "Si2–Si3", "group": "SiH₃", "length_ang": 2.367, "bond_order": 0.9, "charge": 0.29, "angle_from_the_leaving_atom": 77}, {"atoms": "Si2–Si4", "group": "SiH₃", "length_ang": 2.368, "bond_order": 0.9, "charge": 0.28, "angle_from_the_leaving_atom": 179}, {"atoms": "Si2–F7", "group": "F", "length_ang": 1.718, "bond_order": 0.49, "charge": -0.63, "hydrogen_bonds_accepted": 0, "angle_from_the_leaving_atom": 84}, {"atoms": "Si2–F8", "group": "F", "length_ang": 1.692, "bond_order": 0.51, "charge": -0.6, "hydrogen_bonds_accepted": 1, "angle_from_the_leaving_atom": 76}]}, "the products' complex"]}, "net_reaction": {"about": "That bond's reaction with the neutral reagent, between separate molecules in the continuum with no explicit water, each at 1 mol/L but for water, which is pure. Against eight measured equilibria, ωB97M-V's net reactions are 28 kJ/mol (109%) too favourable for the four in which HF replaces a borate's OH, and 6 (47%) off on average for the rest. Against the NBS tables (Wagman et al., J. Phys. Chem. Ref. Data 11, Suppl. 2, 1982), ωB97M-V in SMD hydrates a lone HF 14 kJ/mol (43%) too weakly, and a water 4 kJ/mol (16%) too strongly, which by itself makes the side with HF too high.", "smiles": "F + N[Si]([SiH3])([SiH3])N[SiH3] >> N[SiH3] + N[Si](F)([SiH3])[SiH3]", "free_energy_at_25_C_kJ_per_mol": {"ωB97M-V": -75.0, "PBE0-D3(BJ)": -68.1, "r²SCAN-D4": -78.8, "LC-ωPBE-D3(BJ)": -68.0, "CCSD(T)": -71.4, "ωB97M-V in C-PCM": -76.7}, "energy_without_thermal_terms_by_ωB97M-V_kJ_per_mol": -66.9}, "other_saddles_or_held_points": {"about": "These are the structures' own B3LYP-D4 energies, with no thermal terms, above the reactants' complex. None is on the paths above.", "list": [{"between": ["the products' complex", "an adduct"], "is_a_saddle": true, "energy_kJ_per_mol": 37.0, "changing_bonds_ang": ["Si–N 2.79"]}, {"between": ["an adduct", "an adduct"], "is_a_saddle": true, "energy_kJ_per_mol": 42.7, "changing_bonds_ang": ["N–H 1.19", "O–H 1.35"]}, {"between": ["intermediate 1", "an adduct"], "is_a_saddle": true, "energy_kJ_per_mol": 43.7, "changing_bonds_ang": ["N–H 1.09", "O–H 1.60", "O–H 1.19", "O–H 1.23"]}, {"between": ["the reactants' complex", "an adduct"], "is_a_saddle": true, "energy_kJ_per_mol": 47.6, "changing_bonds_ang": ["Si–F 2.47"]}]}, "starts_in_the_search": 9531, "series": ["Si–NHSiH₃, with NH₂ or SiH₃ on the centre, in which what changes is the number of SiH₃ groups on the centre", "Si(SiH₃)₂(NH₂)–NHSiH₃ with each etchant"], "structures_ang": {"the separate cluster": ["N -0.532 1.493 1.473", "Si 0.172 0.334 0.401", "Si 2.410 0.087 1.067", "Si 0.047 1.306 -1.734", "N -0.522 -1.265 0.351", "Si -1.806 -1.886 -0.625", "H -1.453 1.881 1.271", "H -0.401 1.407 2.481", "H 3.145 -0.797 0.121", "H 2.504 -0.526 2.422", "H 3.114 1.398 1.110", "H 0.355 0.331 -2.816", "H -1.292 1.896 -2.008", "H 1.046 2.408 -1.817", "H -0.209 -1.891 1.097", "H -1.427 -3.164 -1.283", "H -2.103 -0.870 -1.664", "H -3.049 -2.144 0.152"], "the reactants' complex": ["N 1.367 0.869 -0.152", "Si 0.720 -0.848 -0.206", "Si 2.268 -2.157 0.982", "Si 0.611 -1.468 -2.469", "N -0.809 -0.831 0.563", "Si -2.412 -0.859 -0.087", "F 1.114 1.727 2.336", "F -0.346 2.511 -1.269", "O -2.178 1.816 -2.952", "O -0.965 3.053 1.273", "O -0.244 -0.176 3.425", "H 1.376 1.223 0.853", "H 2.315 0.971 -0.534", "H 3.640 -1.957 0.445", "H 1.897 -3.588 0.831", "H 2.259 -1.808 2.427", "H 2.003 -1.524 -2.988", "H -0.167 -0.500 -3.283", "H 0.000 -2.817 -2.583", "H -0.752 -0.702 1.587", "H -3.229 -1.905 0.581", "H -2.307 -1.167 -1.533", "H -3.117 0.437 0.082", "H 0.723 1.538 -0.679", "H -2.001 0.890 -3.174", "H -1.463 2.060 -2.298", "H -0.216 2.593 1.723", "H -0.795 2.891 0.312", "H 0.390 -0.838 3.737", "H 0.318 0.565 3.052"], "saddle 1": ["N 1.698 0.738 0.161", "Si 0.741 -0.808 -0.231", "Si 2.146 -2.414 0.816", "Si 0.864 -1.274 -2.520", "N -0.733 -1.017 0.626", "Si -2.329 -0.447 0.246", "F 0.740 2.015 2.217", "F -0.525 0.814 -1.172", "O -1.874 1.425 -3.342", "O -0.652 3.152 0.236", "O -0.805 0.596 3.740", "H 1.336 1.217 1.054", "H 2.704 0.578 0.285", "H 3.561 -2.278 0.363", "H 1.704 -3.790 0.452", "H 2.156 -2.340 2.307", "H 1.439 -0.129 -3.274", "H -0.486 -1.581 -3.059", "H 1.728 -2.459 -2.788", "H -0.694 -1.644 1.430", "H -3.223 -1.246 1.136", "H -2.751 -0.737 -1.145", "H -2.600 0.973 0.564", "H 1.589 1.431 -0.587", "H -2.511 0.707 -3.467", "H -1.371 1.170 -2.527", "H -0.175 2.824 1.036", "H -0.688 2.354 -0.336", "H -0.208 1.154 3.167", "H -0.779 1.017 4.611"], "intermediate 1": ["N 1.365 0.128 0.532", "Si -0.334 1.270 0.203", "Si 1.030 3.192 0.331", "Si -1.301 0.478 2.203", "N -0.542 0.438 -1.322", "Si -1.612 0.939 -2.588", "F -1.793 2.212 -0.094", "F 0.979 -2.657 0.191", "O 1.304 -3.055 2.750", "O 1.486 -1.805 -2.240", "O -1.580 -2.208 -0.268", "H 1.183 -0.894 0.482", "H 2.099 0.314 -0.159", "H 1.701 3.285 1.661", "H 2.124 3.141 -0.684", "H 0.291 4.468 0.122", "H -1.388 1.596 3.188", "H -2.694 0.004 1.975", "H -0.555 -0.623 2.877", "H 0.202 -0.192 -1.636", "H -3.043 0.740 -2.248", "H -1.300 0.084 -3.765", "H -1.437 2.357 -3.002", "H 1.782 0.308 1.449", "H 0.771 -2.360 3.164", "H 1.177 -2.912 1.774", "H 1.305 -2.200 -1.347", "H 0.893 -2.274 -2.845", "H -0.645 -2.458 -0.055", "H -1.470 -1.315 -0.649"], "saddle 2": ["N -0.557 -1.843 1.375", "Si -0.153 -0.288 0.124", "Si 2.092 -0.204 0.820", "Si -1.809 -0.979 -1.398", "N -1.016 0.837 1.260", "Si -1.088 2.548 1.031", "F 0.258 1.061 -1.025", "F 0.803 -1.915 -0.997", "O 1.272 1.250 -3.497", "O 1.997 -1.494 -3.278", "O 0.156 0.420 3.820", "H -0.155 -1.719 2.310", "H -1.556 -2.027 1.510", "H 3.045 -0.104 -0.323", "H 2.526 -1.394 1.617", "H 2.413 0.975 1.689", "H -1.369 -0.895 -2.821", "H -2.284 -2.384 -1.194", "H -3.057 -0.147 -1.333", "H -1.908 0.462 1.593", "H -1.849 3.133 2.170", "H -1.772 3.005 -0.211", "H 0.276 3.131 1.041", "H 0.866 1.210 -2.602", "H 0.526 1.372 -4.103", "H -0.239 0.606 2.927", "H 1.791 -0.554 -3.463", "H -0.144 -2.685 0.966", "H 1.546 -1.664 -2.407", "H -0.610 0.287 4.398"], "intermediate 2": ["N 1.748 0.032 -0.339", "Si 0.106 1.199 -0.103", "Si -1.656 2.806 0.336", "Si 0.216 1.854 -2.437", "N -0.991 -0.265 -0.454", "Si -1.984 -0.960 0.782", "F 0.154 0.661 1.587", "F 1.289 2.420 0.349", "O 0.384 -2.503 -1.374", "O 1.404 -1.338 2.905", "O 1.706 -3.363 0.952", "H 1.748 -0.487 -1.220", "H 1.224 -3.057 0.151", "H -3.025 2.408 -0.140", "H -1.420 4.117 -0.363", "H -1.883 3.219 1.765", "H 1.017 0.983 -3.368", "H 0.760 3.231 -2.676", "H -1.146 1.886 -3.072", "H 0.948 -0.579 2.479", "H -2.686 0.024 1.653", "H -3.041 -1.778 0.120", "H -1.216 -1.870 1.666", "H -0.139 -1.702 -1.065", "H -0.281 -3.130 -1.694", "H -1.535 -0.117 -1.307", "H 2.266 -0.990 3.177", "H 2.590 0.612 -0.330", "H 1.858 -0.661 0.405", "H 1.584 -2.651 1.616"], "saddle 3": ["N 1.814 0.950 0.352", "Si -0.134 1.434 0.406", "Si -2.437 2.169 0.570", "Si -0.362 0.904 -1.952", "N -0.521 -0.396 0.915", "Si -0.782 -0.751 2.620", "F 0.161 1.772 2.088", "F 0.404 3.048 0.023", "O 1.227 -1.926 -0.049", "O 3.003 -1.500 -2.040", "O -0.521 -3.078 -1.760", "H 1.960 -0.059 0.208", "H 0.138 -2.685 -1.124", "H -3.445 1.053 0.567", "H -2.869 3.037 -0.575", "H -2.798 2.976 1.785", "H 0.867 0.446 -2.688", "H -0.853 2.064 -2.763", "H -1.366 -0.182 -2.225", "H 2.359 -1.667 -1.300", "H -1.788 0.133 3.253", "H -1.292 -2.147 2.713", "H 0.503 -0.687 3.352", "H 0.370 -1.195 0.467", "H 1.541 -2.540 0.631", "H -1.344 -0.701 0.385", "H 2.574 -0.810 -2.568", "H 2.302 1.441 -0.400", "H 2.282 1.206 1.225", "H -0.990 -2.308 -2.117"], "intermediate 3": ["N 1.626 0.859 -0.061", "Si -0.177 1.607 0.250", "Si -2.365 2.508 0.751", "Si -0.639 1.583 -2.128", "N -0.833 -0.316 0.379", "Si -1.050 -0.996 2.018", "F 0.202 1.464 1.936", "F 0.546 3.172 0.210", "O 1.098 -1.762 -0.948", "O 3.673 -2.123 -0.530", "O 0.497 -4.017 0.245", "H 1.583 -0.102 -0.470", "H 0.700 -3.152 -0.241", "H -3.474 1.496 0.775", "H -2.812 3.508 -0.274", "H -2.491 3.234 2.057", "H 0.344 0.899 -3.035", "H -0.783 2.960 -2.698", "H -1.949 0.913 -2.424", "H 2.691 -1.978 -0.718", "H -1.900 -0.101 2.827", "H -1.743 -2.301 1.868", "H 0.276 -1.219 2.623", "H -0.162 -0.936 -0.167", "H 0.908 -1.807 -1.897", "H -1.719 -0.376 -0.136", "H 4.083 -1.261 -0.689", "H 2.158 1.448 -0.706", "H 2.174 0.804 0.802", "H -0.462 -4.010 0.378"], "saddle 4": ["N -0.663 -0.388 -1.331", "Si 0.252 -1.107 0.161", "Si 0.122 -3.428 -0.493", "Si 2.391 -0.785 -0.929", "N 0.328 0.807 0.942", "Si 1.455 1.067 2.305", "F 1.022 -1.567 1.668", "F -1.283 -1.192 1.009", "O -0.302 2.082 -1.613", "O -3.404 0.582 0.845", "O -2.277 2.950 -0.091", "H -0.487 0.900 -1.532", "H -1.853 3.433 0.635", "H -0.589 -4.323 0.482", "H 1.466 -4.078 -0.659", "H -0.564 -3.695 -1.802", "H 2.338 -1.267 -2.351", "H 2.932 0.613 -1.042", "H 3.511 -1.568 -0.316", "H -0.626 1.049 1.236", "H 1.567 2.534 2.514", "H 2.785 0.539 1.948", "H 0.896 0.453 3.524", "H -0.327 2.316 -2.552", "H -1.522 2.675 -0.697", "H 0.523 1.456 0.169", "H -2.673 -0.064 0.907", "H -0.367 -0.854 -2.192", "H -1.671 -0.552 -1.265", "H -2.979 1.412 0.524"], "intermediate 4": ["N -0.585 -0.570 -1.393", "Si 0.358 -1.129 0.097", "Si 0.203 -3.490 -0.381", "Si 2.519 -0.907 -0.973", "N 0.448 0.876 0.709", "Si 1.150 1.213 2.317", "F 1.189 -1.418 1.627", "F -1.137 -1.134 1.019", "O -0.766 2.036 -1.986", "O -3.128 0.719 1.437", "O -2.225 2.993 0.081", "H -0.694 1.030 -1.773", "H -1.611 3.523 0.610", "H -1.194 -4.024 -0.548", "H 0.831 -4.438 0.602", "H 0.866 -3.852 -1.682", "H 2.491 -0.995 -2.473", "H 3.276 0.365 -0.704", "H 3.476 -1.988 -0.565", "H -0.510 1.237 0.666", "H 1.063 2.681 2.537", "H 2.573 0.827 2.326", "H 0.353 0.540 3.359", "H -1.211 2.086 -2.844", "H -1.695 2.692 -0.705", "H 0.948 1.404 -0.014", "H -2.430 0.050 1.290", "H -0.197 -0.968 -2.251", "H -1.559 -0.884 -1.357", "H -2.803 1.522 0.970"], "saddle 5": ["N 0.617 1.288 -0.846", "Si 1.085 -0.446 -0.577", "Si 1.286 -2.738 0.084", "Si 2.777 -0.592 -2.289", "N -0.623 -0.401 1.138", "Si -0.009 -0.212 2.771", "F 2.146 0.069 0.700", "F -0.287 -0.925 -1.586", "O -3.490 1.700 0.387", "O -1.052 2.856 0.573", "O -2.968 -0.310 -1.505", "H 0.215 1.421 -1.777", "H -3.121 0.396 -0.838", "H 0.220 -3.309 0.974", "H 2.573 -3.063 0.780", "H 1.279 -3.635 -1.119", "H 3.738 0.562 -2.293", "H 3.665 -1.801 -2.217", "H 2.234 -0.625 -3.689", "H -1.157 -1.260 0.996", "H 1.006 -1.257 3.028", "H -1.085 -0.362 3.789", "H 0.565 1.144 2.901", "H -4.104 2.353 0.020", "H -2.627 2.182 0.488", "H -1.224 0.371 0.846", "H -0.407 2.230 0.083", "H -2.004 -0.480 -1.488", "H 1.443 1.888 -0.800", "H -0.690 2.955 1.466"], "the products' complex": ["N 1.008 1.784 -0.641", "Si 0.534 -0.134 -1.120", "Si 0.472 0.374 -3.424", "Si 2.505 -0.950 -0.112", "N -2.593 -2.053 0.096", "Si -2.045 -2.989 1.461", "F 1.464 2.360 2.035", "F 0.105 -1.792 -1.527", "O -0.219 4.306 1.834", "O -0.844 0.098 -0.189", "O -0.176 0.400 2.548", "H 0.255 2.427 -0.906", "H 1.845 2.103 -1.138", "H -0.867 0.030 -3.985", "H 1.472 -0.442 -4.171", "H 0.737 1.803 -3.765", "H 3.404 0.092 0.460", "H 2.161 -1.892 0.991", "H 3.312 -1.724 -1.099", "H -2.490 -2.498 -0.818", "H -2.274 -2.175 2.678", "H -0.598 -3.255 1.284", "H -2.740 -4.295 1.631", "H 0.430 3.548 1.921", "H -1.024 3.898 1.486", "H 1.189 1.948 0.375", "H -1.464 -0.683 -0.137", "H -0.490 0.251 1.632", "H 0.473 1.146 2.433", "H -3.545 -1.685 0.165"], "saddle 6": ["N 0.247 0.526 -1.520", "Si 1.385 -0.259 -0.095", "Si 0.468 -2.416 -0.426", "Si 3.361 -0.267 -1.401", "N -0.864 -0.198 1.358", "Si -0.519 0.060 3.049", "F 2.100 -0.783 1.377", "F 1.364 1.311 0.535", "O -0.769 3.205 0.684", "O -3.387 -0.854 -0.935", "O -2.233 1.486 -0.709", "H 0.681 1.369 -1.907", "H -2.569 2.006 -1.453", "H 0.192 -3.128 0.854", "H 1.392 -3.300 -1.204", "H -0.815 -2.413 -1.196", "H 4.130 1.014 -1.365", "H 4.306 -1.337 -0.968", "H 3.066 -0.530 -2.842", "H -1.428 -1.035 1.197", "H -1.736 0.391 3.844", "H 0.436 1.177 3.209", "H 0.050 -1.193 3.596", "H 0.061 2.702 0.735", "H -1.367 2.592 0.152", "H -1.349 0.566 0.880", "H -2.657 -1.472 -1.088", "H 0.108 -0.112 -2.309", "H -0.718 0.838 -1.203", "H -2.938 0.054 -0.848"]}, "run_times": ["search by a learned potential (OrbMol-v2) plus a model of solvation (30 atoms): 967 s on 32 vCPUs (AMD EPYC).", "convergence of saddles, with the descents to their ends, by B3LYP-D4 in C-PCM water, in PySCF, 10 runs (30 atoms): 536 to 1,132 s each on 16 vCPUs (AMD EPYC, Intel Xeon).", "relaxation of the lowest candidates by B3LYP-D4 in C-PCM water, in PySCF, 7 runs (30 atoms): 83 to 733 s each on 16 vCPUs (AMD EPYC, Intel Xeon).", "vibrations by B3LYP-D4 in C-PCM water, in PySCF, 12 runs (30 atoms): 586 to 1,199 s each on 32 vCPUs (AMD EPYC, Intel Xeon).", "def2-TZVPD single points in PySCF, in four functionals in SMD water, and in ωB97M-V also in C-PCM and a vacuum, 21 runs (2 to 30 atoms): 11 to 1,497 s each on 4 vCPUs (AMD EPYC, Intel Xeon).", "search by a learned potential (OrbMol-v2) plus a model of solvation, 3 runs (12 to 18 atoms): 28 to 333 s each on 16 vCPUs (AMD EPYC, Intel Xeon).", "relaxation of the lowest candidates by B3LYP-D4 in C-PCM water, in PySCF (18 atoms): 237 s on 8 vCPUs (AMD EPYC).", "vibrations by B3LYP-D4 in C-PCM water, in PySCF (18 atoms): 299 s on 16 vCPUs (AMD EPYC).", "relaxation of the lowest candidates by B3LYP-D4 in C-PCM water, in PySCF, 4 runs (2 to 13 atoms): 12 to 105 s each on 4 vCPUs (AMD EPYC).", "vibrations by B3LYP-D4 in C-PCM water, in PySCF, 4 runs (2 to 13 atoms): 7 to 211 s each on 4 vCPUs (AMD EPYC).", "search by a learned potential (OrbMol-v2) plus a model of solvation, 2 runs (2 to 7 atoms): 11 to 22 s each on 4 vCPUs (AMD EPYC)."]}